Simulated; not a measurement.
{"material": "ZrGa on AlN(0001)", "family": "contacts to nitride semiconductors", "design": {"semiconductor": "AlN", "face": "(0001)", "contact": "ZrGa"}, "name": "ZrGa on AlN(0001)", "semiconductor": "AlN", "semiconductor_face": "(0001)", "contact": "ZrGa", "contact_structure": "relaxed from COD 1522708", "contact_space_group": "I4_1/amd", "spin": "none, so any magnetic order is left out", "terminating_element": null, "segregated_element": null, "method": "Periodic cells of alternating semiconductor and contact, each with two interfaces and its own orientation of the contact, which takes the strain. The learned potential PET-MAD chose each cell's endings and arrangement. Our DFT code then relaxed all but the semiconductor's middle in r²SCAN (PAW, 480 eV). A barrier joins r²SCAN's Fermi level to the bulk's HSE06 band edges through the electrostatic potential in that middle, with spin–orbit coupling in the valence edge. It is the named face's, and the interface energy is the mean of that face's and the opposite one's. The interface energy is against the bulk semiconductor and the strained contact, whose strain energy is the learned potential's, at the chemical potentials given, which are in the middle of any range that is left free, and against the pure element for any added atoms. That with no reservoir has each cell at the potentials that favour it least, of those that the two crystals allow. A relaxation has settled once its forces are under 0.12 eV/Å and the next step promises under 0.03 eV, or once they are under 0.35 eV/Å and two steps have gained under 0.03 eV.", "check_against_measurements": {"summary": "This method failed its comparison with measurements on such contacts. Against published electron barriers of 13 contacts on GaN and AlN, it was 1.16 eV off (root mean square), though studies of n-type and p-type layers differ by more than that among themselves. Within one study, the difference between two contacts was 1.00 eV off, which is worse than the 0.42 eV of predicting none. AlGaN₂, BN, most compounds and interface energies are unchecked. That comparison came before the search was made to favour stoichiometric faces, and a rerun of most of its cases was still worse than predicting none. The calculated gaps of GaN and AlN are 3.15 and 5.61 eV, against a measured 3.43 (Liu et al., MRS Proceedings) and 6.02 (Physical Review B 82, 075208, 2010). So these values are this method's, and aren't known to be a real contact's.", "properties": {}}, "notes": ["on this polar face the barrier is rough, as the potential's slope in the semiconductor's middle is followed in a straight line to the face", "every interface is clean and at 0 K; the search lets the outer 3 to 4 Å of each crystal mix, which for a reactive metal can take up most or all of the contact, as that may be only 11 Å thick", "the search is short and can miss the lowest arrangement, and the barriers have no image lowering or band bending", "the k-mesh is shifted to leave out the zone's centre, so states at a band's very edge aren't sampled; a negative barrier means that the Fermi level lies in the band, and its size is rough", "VASP supplied the band edges' small steps from the k-mesh to the true extrema, and the spin–orbit shift", "in choosing the cells, any more or less N than a stoichiometric face has was priced at whichever end of the semiconductor's range of chemical potentials favours it least", "the search could add or remove outer atoms, so the element that meets the contact needn't be the one that usually ends this face"], "electron_barrier_eV": 2.44, "hole_barrier_eV": 3.17, "hse06_band_gap_eV": 5.61, "interface_energy_J_per_m2": 1.94, "interface_energy_with_no_reservoir_J_per_m2": 1.94, "values_are": "means over the cells", "cells_without_a_result": 0, "barrier_standard_error_eV": 0.19, "barrier_standard_error_is": "from the 0.27 eV by which such a contact's cells usually scatter", "chemical_potentials_against_the_elements_eV": {"Al": -1.63, "N": -1.63, "Zr": -0.73, "Ga": -0.73}, "cells": [{"contact_face": "(001)", "contact_strains_percent": [2.1, -1.8], "area_angstrom2": 75.2, "formula": "Al81Ga35N81Zr35", "electron_barrier_eV": 2.45, "hole_barrier_eV": 3.16, "interface_energy_J_per_m2": 1.95, "rough_electron_barrier_at_the_opposite_face_eV": 2.81, "k_mesh": [6, 2, 1], "largest_force_eV_per_angstrom": 0.07, "relaxation_settled": true, "thickest_mixed_layer_angstrom": 0.0, "contact_atoms": 70, "contact_atoms_over_3.6_angstrom_from_the_semiconductors": 50, "structure_from_the_learned_potential": {"lattice_angstrom": [[0.0, 5.38, 0.0], [-13.977, -2.69, 0.0], [-4.594, 0.661, 40.916]], "species": ["Zr", "Zr", "Zr", "Zr", "Zr", "Ga", "Ga", "Ga", "Ga", "Ga", "Ga", "Ga", "Ga", "Ga", "Ga", "Zr", "Zr", "Zr", "Zr", "Zr", "N", "N", "N", "N", "N", "N", "N", "N", "N", "Al", "Al", "Al", "Al", "Al", "Al", "Al", "Al", "Al", "N", "N", "N", "N", "N", "N", "N", "N", "N", "Al", "Al", "Al", "Al", "Al", "Al", "Al", "Al", "Al", "N", "N", "N", "N", "N", "N", "N", "N", "N", "Al", "Al", "Al", "Al", "Al", "Al", "Al", "Al", "Al", "N", "N", "N", "N", "N", "N", "N", "N", "N", "Al", "Al", "Al", "Al", "Al", "Al", "Al", "Al", "Al", "N", "N", "N", "N", "N", "N", "N", "N", "N", "Al", "Al", "Al", "Al", "Al", "Al", "Al", "Al", "Al", "N", "N", "N", "N", "N", "N", "N", "N", "N", "Al", "Al", "Al", "Al", "Al", "Al", "Al", "Al", "Al", "N", "N", "N", "N", "N", "N", "N", "N", "N", "Al", "Al", "Al", "Al", "Al", "Al", "Al", "Al", "Al", "N", "N", "N", "N", "N", "N", "N", "N", "N", "Al", "Al", "Al", "Al", "Al", "Al", "Al", "Al", "Al", "N", "N", "N", "N", "N", "N", "N", "N", "N", "Al", "Al", "Al", "Al", "Al", "Al", "Al", "Al", "Al", "Ga", "Ga", "Ga", "Ga", "Ga", "Zr", "Zr", "Zr", "Zr", "Zr", "Zr", "Zr", "Zr", "Zr", "Zr", "Ga", "Ga", "Ga", "Ga", "Ga", "Ga", "Ga", "Ga", "Ga", "Ga", "Zr", "Zr", "Zr", "Zr", "Zr", "Zr", "Zr", "Zr", "Zr", "Zr", "Ga", "Ga", "Ga", "Ga", "Ga", "Ga", "Ga", "Ga", "Ga", "Ga", "Zr", "Zr", "Zr", "Zr", "Zr"], "cartesian_positions_angstrom": [[-4.861, 2.356, -15.328], [-10.449, 2.363, -15.301], [-2.064, -0.326, -15.301], [-7.662, -0.336, -15.3], [-13.249, -0.303, -15.286], [-4.861, -0.337, -14.686], [-13.243, 2.391, -14.645], [-7.654, 2.368, -14.651], [-10.456, -0.324, -14.641], [-2.078, 2.372, -14.63], [-6.218, 3.706, -13.077], [-3.499, 0.98, -13.08], [-0.626, 3.726, -13.067], [-9.002, 0.981, -13.072], [-11.866, -1.652, -13.054], [-6.236, 0.974, -12.269], [-11.699, 1.014, -12.178], [-0.827, 1.008, -12.145], [-3.353, 3.633, -12.058], [-9.138, -1.75, -12.048], [-1.581, 2.599, -10.381], [-10.847, 2.616, -10.372], [-7.802, 2.712, -10.337], [-9.339, -0.158, -10.323], [-3.08, -0.15, -10.322], [-4.622, 2.726, -10.313], [-12.414, 0.112, -10.259], [-0.014, 0.102, -10.256], [-6.213, 0.124, -10.242], [-9.312, 1.681, -9.724], [-3.119, 1.685, -9.715], [-1.512, 4.424, -9.686], [-10.916, -0.944, -9.684], [-7.726, -0.875, -9.653], [-4.696, -0.863, -9.644], [-13.948, -0.807, -9.604], [-12.449, 1.889, -9.6], [-6.212, 1.913, -9.609], [-9.316, 1.768, -7.815], [-3.107, 1.768, -7.81], [-1.539, 4.461, -7.792], [-10.886, -0.914, -7.791], [-7.756, -0.895, -7.775], [-4.667, -0.891, -7.769], [-13.974, -0.875, -7.749], [-12.426, 1.815, -7.746], [-6.213, 1.822, -7.752], [-9.324, -0.013, -7.183], [-3.098, -0.013, -7.18], [-10.854, 2.682, -7.166], [-7.782, 2.69, -7.168], [-1.568, 2.681, -7.164], [-4.644, 2.691, -7.167], [-6.213, 0.013, -7.161], [-0.01, 0.008, -7.155], [-12.415, 0.009, -7.154], [-12.42, 0.001, -5.272], [-9.32, -0.003, -5.29], [-10.864, 2.688, -5.28], [-6.213, 0.002, -5.276], [-7.772, 2.689, -5.28], [-3.103, -0.003, -5.287], [-4.653, 2.689, -5.28], [-0.004, 0.001, -5.273], [-1.559, 2.687, -5.278], [-0.002, 1.795, -4.673], [-10.869, -0.899, -4.673], [-12.422, 1.795, -4.674], [-7.767, -0.897, -4.676], [-9.318, 1.788, -4.672], [-4.658, 4.483, -4.676], [-6.212, 1.796, -4.676], [-1.555, 4.481, -4.672], [-3.107, 1.788, -4.672], [0.0, 1.793, -2.781], [-10.871, -0.897, -2.781], [-12.424, 1.793, -2.781], [-7.765, -0.897, -2.781], [-9.318, 1.793, -2.781], [-4.659, 4.483, -2.781], [-6.212, 1.793, -2.781], [-1.553, 4.483, -2.781], [-3.106, 1.793, -2.781], [-12.424, 0.0, -2.193], [-9.318, 0.0, -2.193], [-10.871, 2.69, -2.193], [-6.212, 0.0, -2.193], [-7.765, 2.69, -2.193], [-3.106, 0.0, -2.193], [-4.659, 2.69, -2.193], [0.0, 0.0, -2.193], [-1.553, 2.69, -2.193], [-12.424, 0.0, -0.294], [-9.318, 0.0, -0.294], [-10.871, 2.69, -0.294], [-6.212, 0.0, -0.294], [-7.765, 2.69, -0.294], [-3.106, 0.0, -0.294], [-4.659, 2.69, -0.294], [0.0, 0.0, -0.294], [-1.553, 2.69, -0.294], [0.0, 1.793, 0.294], [-10.871, -0.897, 0.294], [-12.424, 1.793, 0.294], [-7.765, -0.897, 0.294], [-9.318, 1.793, 0.294], [-4.659, 4.483, 0.294], [-6.212, 1.793, 0.294], [-1.553, 4.483, 0.294], [-3.106, 1.793, 0.294], [0.0, 1.793, 2.193], [-10.871, -0.897, 2.193], [-12.424, 1.793, 2.193], [-7.765, -0.897, 2.193], [-9.318, 1.793, 2.193], [-4.659, 4.483, 2.193], [-6.212, 1.793, 2.193], [-1.553, 4.483, 2.193], [-3.106, 1.793, 2.193], [-12.424, 0.0, 2.781], [-9.318, 0.0, 2.781], [-10.871, 2.69, 2.781], [-6.212, 0.0, 2.781], [-7.765, 2.69, 2.781], [-3.106, 0.0, 2.781], [-4.659, 2.69, 2.781], [0.0, 0.0, 2.781], [-1.553, 2.69, 2.781], [-12.425, 0.004, 4.684], [-9.318, -0.002, 4.686], [-10.875, 2.689, 4.69], [-6.21, 0.004, 4.686], [-7.76, 2.688, 4.691], [-3.11, -0.002, 4.69], [-4.661, 2.693, 4.688], [0.002, 0.001, 4.689], [-1.551, 2.687, 4.688], [0.006, 1.794, 5.265], [-10.877, -0.894, 5.258], [-12.427, 1.79, 5.273], [-7.759, -0.894, 5.258], [-9.317, 1.793, 5.255], [-4.666, 4.483, 5.271], [-6.205, 1.792, 5.274], [-1.552, 4.484, 5.258], [-3.11, 1.795, 5.259], [-9.317, 1.793, 7.162], [-1.552, 4.484, 7.165], [-3.11, 1.797, 7.166], [-7.754, -0.891, 7.166], [-10.883, -0.892, 7.168], [-13.961, -0.894, 7.18], [-4.676, -0.896, 7.193], [-12.43, 1.788, 7.2], [-6.197, 1.792, 7.201], [-9.319, -0.01, 7.713], [-1.55, 2.684, 7.719], [-3.11, 0.0, 7.722], [-7.763, 2.696, 7.723], [-10.867, 2.697, 7.726], [-0.012, 0.007, 7.75], [-4.644, 2.697, 7.772], [-6.222, 0.004, 7.781], [-12.419, -0.001, 7.78], [-9.323, -0.032, 9.61], [-3.111, -0.013, 9.62], [-1.548, 2.664, 9.617], [-7.771, 2.691, 9.623], [-10.858, 2.694, 9.634], [-0.031, 0.011, 9.68], [-4.625, 2.705, 9.724], [-6.242, 0.014, 9.757], [-12.412, 0.008, 9.765], [-9.311, 1.763, 10.178], [-1.584, 4.448, 10.224], [-12.425, 1.834, 10.256], [-3.066, 1.757, 10.276], [-6.213, 1.835, 10.285], [-4.662, -0.871, 10.316], [-7.808, -0.928, 10.314], [-0.008, 1.795, 10.329], [-10.845, -0.92, 10.327], [-9.441, 0.397, 12.495], [-1.097, 3.068, 12.529], [-3.828, 0.352, 12.57], [-6.684, 2.977, 12.608], [-12.246, 2.939, 12.62], [-12.268, 0.265, 13.042], [-6.62, 0.295, 13.078], [-3.889, 3.032, 13.143], [-1.06, 0.359, 13.187], [-9.457, 3.057, 13.198], [-9.45, 0.325, 15.316], [-1.066, 3.019, 15.325], [-3.855, 0.333, 15.334], [-12.244, -2.358, 15.339], [-6.653, 3.024, 15.339], [-1.066, 0.331, 15.994], [-12.245, 0.333, 15.954], [-6.656, 0.335, 15.964], [-3.855, 3.024, 15.986], [-9.446, 3.017, 15.991], [-13.64, -1.008, 17.625], [-10.847, 1.67, 17.622], [-5.256, 1.677, 17.627], [-2.461, 4.367, 17.635], [-8.051, -1.009, 17.626], [-2.461, 1.678, 18.314], [-13.639, 1.676, 18.305], [-8.049, 1.676, 18.304], [-5.257, -1.011, 18.309], [-10.85, -1.016, 18.302], [-13.646, -1.013, 20.451], [-10.85, 1.674, 20.446], [-5.256, 1.68, 20.453], [-2.464, 4.369, 20.456], [-8.052, -1.011, 20.45], [-2.462, 1.681, 21.141], [-13.644, 1.677, 21.134], [-8.048, 1.68, 21.129], [-5.256, -1.01, 21.138], [-10.851, -1.015, 21.126], [-1.061, 0.335, 22.781], [-12.245, 0.33, 22.775], [-6.651, 0.337, 22.779], [-3.859, 3.028, 22.787], [-9.449, 3.02, 22.763], [-1.066, 3.025, 23.461], [-12.241, -2.361, 23.452], [-6.654, 3.025, 23.463], [-3.857, 0.34, 23.458], [-9.45, 0.33, 23.433]]}, "structure_relaxed_in_r2scan": {"lattice_angstrom": [[0.0, 5.38, 0.0], [-13.977, -2.69, 0.0], [-4.599, 0.606, 40.825]], "species": ["Zr", "Zr", "Zr", "Zr", "Zr", "Ga", "Ga", "Ga", "Ga", "Ga", "Ga", "Ga", "Ga", "Ga", "Ga", "Zr", "Zr", "Zr", "Zr", "Zr", "N", "N", "N", "N", "N", "N", "N", "N", "N", "Al", "Al", "Al", "Al", "Al", "Al", "Al", "Al", "Al", "N", "N", "N", "N", "N", "N", "N", "N", "N", "Al", "Al", "Al", "Al", "Al", "Al", "Al", "Al", "Al", "N", "N", "N", "N", "N", "N", "N", "N", "N", "Al", "Al", "Al", "Al", "Al", "Al", "Al", "Al", "Al", "N", "N", "N", "N", "N", "N", "N", "N", "N", "Al", "Al", "Al", "Al", "Al", "Al", "Al", "Al", "Al", "N", "N", "N", "N", "N", "N", "N", "N", "N", "Al", "Al", "Al", "Al", "Al", "Al", "Al", "Al", "Al", "N", "N", "N", "N", "N", "N", "N", "N", "N", "Al", "Al", "Al", "Al", "Al", "Al", "Al", "Al", "Al", "N", "N", "N", "N", "N", "N", "N", "N", "N", "Al", "Al", "Al", "Al", "Al", "Al", "Al", "Al", "Al", "N", "N", "N", "N", "N", "N", "N", "N", "N", "Al", "Al", "Al", "Al", "Al", "Al", "Al", "Al", "Al", "N", "N", "N", "N", "N", "N", "N", "N", "N", "Al", "Al", "Al", "Al", "Al", "Al", "Al", "Al", "Al", "Ga", "Ga", "Ga", "Ga", "Ga", "Zr", "Zr", "Zr", "Zr", "Zr", "Zr", "Zr", "Zr", "Zr", "Zr", "Ga", "Ga", "Ga", "Ga", "Ga", "Ga", "Ga", "Ga", "Ga", "Ga", "Zr", "Zr", "Zr", "Zr", "Zr", "Zr", "Zr", "Zr", "Zr", "Zr", "Ga", "Ga", "Ga", "Ga", "Ga", "Ga", "Ga", "Ga", "Ga", "Ga", "Zr", "Zr", "Zr", "Zr", "Zr"], "cartesian_positions_angstrom": [[-4.869, 2.384, -15.298], [-10.45, 2.387, -15.278], [-2.056, -0.297, -15.282], [-7.656, -0.297, -15.272], [-13.26, -0.298, -15.265], [-4.86, -0.309, -14.67], [-13.248, 2.394, -14.616], [-7.662, 2.408, -14.607], [-10.458, -0.307, -14.63], [-2.077, 2.399, -14.627], [-6.207, 3.758, -13.05], [-3.493, 1.007, -13.09], [-0.621, 3.718, -13.041], [-9.009, 0.992, -13.064], [-11.866, -1.64, -13.048], [-6.225, 1.025, -12.234], [-11.71, 1.023, -12.177], [-0.846, 1.008, -12.139], [-3.389, 3.656, -12.103], [-9.174, -1.735, -12.079], [-1.575, 2.605, -10.329], [-10.845, 2.622, -10.335], [-7.785, 2.701, -10.31], [-9.332, -0.145, -10.27], [-3.083, -0.136, -10.287], [-4.642, 2.71, -10.296], [-12.415, 0.112, -10.216], [-0.014, 0.101, -10.212], [-6.218, 0.12, -10.196], [-9.308, 1.688, -9.732], [-3.12, 1.695, -9.728], [-1.519, 4.426, -9.693], [-10.913, -0.936, -9.688], [-7.727, -0.884, -9.654], [-4.7, -0.87, -9.653], [-13.947, -0.81, -9.596], [-12.45, 1.888, -9.593], [-6.216, 1.901, -9.583], [-9.314, 1.77, -7.794], [-3.11, 1.769, -7.792], [-1.54, 4.462, -7.772], [-10.887, -0.915, -7.77], [-7.754, -0.9, -7.752], [-4.666, -0.896, -7.754], [-13.974, -0.874, -7.721], [-12.423, 1.817, -7.721], [-6.212, 1.82, -7.718], [-9.324, -0.014, -7.194], [-3.098, -0.014, -7.191], [-10.852, 2.684, -7.17], [-7.783, 2.689, -7.166], [-1.57, 2.682, -7.171], [-4.641, 2.691, -7.168], [-6.212, 0.008, -7.165], [-0.011, 0.008, -7.162], [-12.414, 0.01, -7.158], [-12.42, 0.002, -5.261], [-9.319, -0.003, -5.282], [-10.863, 2.688, -5.268], [-6.212, 0.001, -5.265], [-7.772, 2.688, -5.266], [-3.104, -0.003, -5.28], [-4.652, 2.689, -5.268], [-0.004, 0.001, -5.263], [-1.56, 2.687, -5.269], [-0.002, 1.796, -4.683], [-10.867, -0.898, -4.682], [-12.422, 1.797, -4.683], [-7.767, -0.896, -4.684], [-9.318, 1.787, -4.68], [-4.656, 4.483, -4.684], [-6.212, 1.796, -4.685], [-1.556, 4.481, -4.682], [-3.106, 1.788, -4.68], [0.0, 1.793, -2.781], [-10.871, -0.897, -2.781], [-12.424, 1.793, -2.781], [-7.765, -0.897, -2.781], [-9.318, 1.793, -2.781], [-4.659, 4.483, -2.781], [-6.212, 1.793, -2.781], [-1.553, 4.483, -2.781], [-3.106, 1.793, -2.781], [-12.424, 0.0, -2.193], [-9.318, 0.0, -2.193], [-10.871, 2.69, -2.193], [-6.212, 0.0, -2.193], [-7.765, 2.69, -2.193], [-3.106, 0.0, -2.193], [-4.659, 2.69, -2.193], [0.0, 0.0, -2.193], [-1.553, 2.69, -2.193], [-12.424, 0.0, -0.294], [-9.318, 0.0, -0.294], [-10.871, 2.69, -0.294], [-6.212, 0.0, -0.294], [-7.765, 2.69, -0.294], [-3.106, 0.0, -0.294], [-4.659, 2.69, -0.294], [0.0, 0.0, -0.294], [-1.553, 2.69, -0.294], [0.0, 1.793, 0.294], [-10.871, -0.897, 0.294], [-12.424, 1.793, 0.294], [-7.765, -0.897, 0.294], [-9.318, 1.793, 0.294], [-4.659, 4.483, 0.294], [-6.212, 1.793, 0.294], [-1.553, 4.483, 0.294], [-3.106, 1.793, 0.294], [0.0, 1.793, 2.193], [-10.871, -0.897, 2.193], [-12.424, 1.793, 2.193], [-7.765, -0.897, 2.193], [-9.318, 1.793, 2.193], [-4.659, 4.483, 2.193], [-6.212, 1.793, 2.193], [-1.553, 4.483, 2.193], [-3.106, 1.793, 2.193], [-12.424, 0.0, 2.781], [-9.318, 0.0, 2.781], [-10.871, 2.69, 2.781], [-6.212, 0.0, 2.781], [-7.765, 2.69, 2.781], [-3.106, 0.0, 2.781], [-4.659, 2.69, 2.781], [0.0, 0.0, 2.781], [-1.553, 2.69, 2.781], [-12.425, 0.006, 4.68], [-9.319, 0.0, 4.682], [-10.875, 2.692, 4.684], [-6.211, 0.004, 4.682], [-7.76, 2.691, 4.685], [-3.11, -0.0, 4.684], [-4.661, 2.693, 4.684], [0.002, 0.003, 4.684], [-1.551, 2.69, 4.684], [0.006, 1.796, 5.272], [-10.877, -0.892, 5.266], [-12.426, 1.793, 5.278], [-7.761, -0.893, 5.265], [-9.318, 1.797, 5.262], [-4.665, 4.484, 5.276], [-6.207, 1.793, 5.279], [-1.552, 4.486, 5.264], [-3.109, 1.796, 5.265], [-9.318, 1.799, 7.158], [-1.554, 4.487, 7.161], [-3.108, 1.796, 7.162], [-7.759, -0.89, 7.163], [-10.881, -0.888, 7.166], [-13.964, -0.891, 7.176], [-4.673, -0.895, 7.186], [-12.43, 1.793, 7.191], [-6.202, 1.793, 7.192], [-9.32, -0.0, 7.732], [-1.551, 2.689, 7.738], [-3.11, 0.002, 7.744], [-7.765, 2.697, 7.745], [-10.868, 2.7, 7.749], [-0.011, 0.009, 7.765], [-4.646, 2.695, 7.78], [-6.223, 0.003, 7.79], [-12.419, 0.004, 7.792], [-9.321, -0.015, 9.614], [-3.111, -0.015, 9.631], [-1.549, 2.673, 9.622], [-7.767, 2.69, 9.635], [-10.862, 2.698, 9.642], [-0.025, 0.011, 9.674], [-4.63, 2.694, 9.704], [-6.238, 0.003, 9.734], [-12.412, 0.008, 9.744], [-9.315, 1.774, 10.225], [-1.576, 4.452, 10.256], [-12.428, 1.832, 10.278], [-3.068, 1.757, 10.29], [-6.207, 1.821, 10.29], [-4.664, -0.883, 10.313], [-7.809, -0.923, 10.31], [-0.009, 1.8, 10.318], [-10.841, -0.911, 10.323], [-9.432, 0.458, 12.515], [-1.099, 3.057, 12.545], [-3.815, 0.288, 12.586], [-6.686, 2.896, 12.625], [-12.23, 2.872, 12.638], [-12.278, 0.2, 13.046], [-6.584, 0.211, 13.088], [-3.908, 2.957, 13.161], [-1.036, 0.346, 13.184], [-9.448, 3.132, 13.171], [-9.46, 0.301, 15.326], [-1.08, 2.977, 15.322], [-3.854, 0.298, 15.328], [-12.238, -2.342, 15.336], [-6.639, 3.016, 15.334], [-1.062, 0.295, 15.989], [-12.248, 0.337, 15.948], [-6.656, 0.322, 15.962], [-3.855, 2.991, 15.985], [-9.448, 2.996, 15.976], [-13.643, -1.021, 17.607], [-10.846, 1.656, 17.604], [-5.259, 1.654, 17.61], [-2.456, 4.33, 17.623], [-8.047, -1.028, 17.61], [-2.464, 1.64, 18.27], [-13.638, 1.665, 18.263], [-8.057, 1.656, 18.254], [-5.251, -1.03, 18.266], [-10.848, -1.028, 18.259], [-13.646, -1.028, 20.432], [-10.848, 1.663, 20.43], [-5.255, 1.658, 20.435], [-2.46, 4.345, 20.444], [-8.055, -1.027, 20.431], [-2.462, 1.656, 21.096], [-13.64, 1.661, 21.089], [-8.048, 1.661, 21.079], [-5.256, -1.031, 21.091], [-10.85, -1.025, 21.085], [-1.058, 0.316, 22.722], [-12.24, 0.321, 22.721], [-6.646, 0.322, 22.713], [-3.857, 3.006, 22.726], [-9.45, 3.006, 22.706], [-1.059, 3.007, 23.376], [-12.238, -2.37, 23.392], [-6.652, 3.011, 23.379], [-3.853, 0.316, 23.39], [-9.44, 0.318, 23.359]]}}, {"contact_face": "(001)", "contact_strains_percent": [-1.8, -5.5], "area_angstrom2": 41.8, "formula": "Al45Ga21N45Zr21", "electron_barrier_eV": 2.43, "hole_barrier_eV": 3.18, "interface_energy_J_per_m2": 1.93, "rough_electron_barrier_at_the_opposite_face_eV": 2.68, "k_mesh": [6, 4, 1], "largest_force_eV_per_angstrom": 0.038, "relaxation_settled": true, "thickest_mixed_layer_angstrom": 0.0, "contact_atoms": 42, "contact_atoms_over_3.6_angstrom_from_the_semiconductors": 30, "structure_from_the_learned_potential": {"lattice_angstrom": [[0.0, 5.38, 0.0], [-7.765, -2.69, 0.0], [-1.837, 0.634, 41.451]], "species": ["Zr", "Zr", "Zr", "Ga", "Ga", "Ga", "Ga", "Ga", "Ga", "Zr", "Zr", "Zr", "N", "N", "N", "N", "N", "Al", "Al", "Al", "Al", "Al", "N", "N", "N", "N", "N", "Al", "Al", "Al", "Al", "Al", "N", "N", "N", "N", "N", "Al", "Al", "Al", "Al", "Al", "N", "N", "N", "N", "N", "Al", "Al", "Al", "Al", "Al", "N", "N", "N", "N", "N", "Al", "Al", "Al", "Al", "Al", "N", "N", "N", "N", "N", "Al", "Al", "Al", "Al", "Al", "N", "N", "N", "N", "N", "Al", "Al", "Al", "Al", "Al", "N", "N", "N", "N", "N", "Al", "Al", "Al", "Al", "Al", "N", "N", "N", "N", "N", "Al", "Al", "Al", "Al", "Al", "Ga", "Ga", "Ga", "Zr", "Zr", "Zr", "Zr", "Zr", "Zr", "Ga", "Ga", "Ga", "Ga", "Ga", "Ga", "Zr", "Zr", "Zr", "Zr", "Zr", "Zr", "Ga", "Ga", "Ga", "Ga", "Ga", "Ga", "Zr", "Zr", "Zr"], "cartesian_positions_angstrom": [[-0.764, 2.441, -15.566], [-3.366, -0.258, -15.561], [-5.949, 2.437, -15.55], [-3.343, 2.428, -14.772], [-0.776, -0.246, -14.767], [-5.948, -0.241, -14.743], [-4.664, 3.728, -13.208], [-7.265, 1.104, -13.164], [-2.068, 1.09, -13.162], [-2.13, 3.746, -12.214], [-7.207, -1.611, -12.206], [-4.67, 0.986, -12.093], [-6.19, -0.054, -10.382], [-3.129, -0.056, -10.377], [-4.659, 2.517, -10.328], [-1.548, 2.811, -10.264], [-7.768, -2.567, -10.25], [-4.66, -1.021, -9.742], [-6.262, 1.765, -9.685], [-3.057, 1.761, -9.688], [-1.538, 4.59, -9.592], [-0.016, 1.901, -9.586], [-4.66, -0.924, -7.828], [-6.226, 1.779, -7.796], [-3.091, 1.78, -7.798], [-1.553, 4.506, -7.74], [-7.765, -0.871, -7.737], [-4.659, 2.673, -7.196], [-3.126, -0.006, -7.169], [-6.191, -0.006, -7.166], [-7.755, -2.68, -7.15], [-1.564, 2.7, -7.149], [-6.204, -0.002, -5.28], [-3.115, -0.003, -5.283], [-4.659, 2.686, -5.299], [0.005, 0.002, -5.27], [-1.559, 2.692, -5.27], [0.001, 1.797, -4.673], [-4.659, -0.904, -4.672], [-6.207, 1.791, -4.674], [-1.556, 4.487, -4.673], [-3.111, 1.791, -4.674], [0.0, 1.793, -2.781], [-4.659, -0.897, -2.781], [-6.212, 1.793, -2.781], [-1.553, 4.483, -2.781], [-3.106, 1.793, -2.781], [-6.212, 0.0, -2.193], [-3.106, 0.0, -2.193], [-4.659, 2.69, -2.193], [0.0, 0.0, -2.193], [-1.553, 2.69, -2.193], [-6.212, 0.0, -0.294], [-3.106, 0.0, -0.294], [-4.659, 2.69, -0.294], [0.0, 0.0, -0.294], [-1.553, 2.69, -0.294], [0.0, 1.793, 0.294], [-4.659, -0.897, 0.294], [-6.212, 1.793, 0.294], [-1.553, 4.483, 0.294], [-3.106, 1.793, 0.294], [0.0, 1.793, 2.193], [-4.659, -0.897, 2.193], [-6.212, 1.793, 2.193], [-1.553, 4.483, 2.193], [-3.106, 1.793, 2.193], [-6.212, 0.0, 2.781], [-3.106, 0.0, 2.781], [-4.659, 2.69, 2.781], [0.0, 0.0, 2.781], [-1.553, 2.69, 2.781], [-6.216, 0.0, 4.69], [-3.104, -0.002, 4.688], [-4.661, 2.688, 4.688], [-0.0, 0.004, 4.687], [-1.549, 2.69, 4.691], [0.0, 1.792, 5.276], [-4.661, -0.896, 5.257], [-6.217, 1.794, 5.264], [-1.548, 4.484, 5.263], [-3.105, 1.794, 5.257], [-4.66, -0.897, 7.166], [-3.105, 1.792, 7.166], [-1.542, 4.486, 7.176], [-6.224, 1.796, 7.177], [-7.764, -0.896, 7.202], [-4.664, 2.686, 7.723], [-3.101, -0.005, 7.724], [-1.562, 2.698, 7.745], [-6.202, 0.008, 7.748], [-0.001, 0.001, 7.772], [-4.669, 2.674, 9.633], [-3.1, -0.017, 9.635], [-1.576, 2.7, 9.669], [-6.19, 0.011, 9.674], [-0.003, 0.012, 9.734], [-3.132, 1.775, 10.234], [-4.636, -0.916, 10.246], [-7.765, -0.866, 10.255], [-6.215, 1.794, 10.327], [-1.556, 4.481, 10.331], [-5.188, 3.106, 12.556], [-2.627, 0.432, 12.553], [-0.033, 2.972, 12.625], [-0.023, 0.297, 13.225], [-5.205, 0.404, 13.361], [-2.618, 3.107, 13.371], [-5.197, 3.064, 15.394], [-2.621, 0.376, 15.394], [-0.026, 3.057, 15.401], [-2.614, 3.066, 16.193], [-0.027, 0.369, 16.148], [-5.202, 0.372, 16.19], [-1.318, 1.709, 17.787], [-6.498, 1.724, 17.787], [-3.908, -0.971, 17.8], [-1.316, 4.406, 18.577], [-6.498, -0.97, 18.576], [-3.908, 1.72, 18.582], [-3.906, -0.969, 20.642], [-1.318, 1.72, 20.637], [-6.494, 1.722, 20.638], [-3.905, 1.722, 21.43], [-1.316, 4.411, 21.43], [-6.495, -0.967, 21.429], [-2.61, 3.068, 23.037], [-0.025, 0.38, 23.042], [-5.202, 0.379, 23.037], [-5.199, 3.068, 23.837], [-2.613, 0.379, 23.839], [-0.023, 3.069, 23.847]]}, "structure_relaxed_in_r2scan": {"lattice_angstrom": [[0.0, 5.38, 0.0], [-7.765, -2.69, 0.0], [-1.838, 0.584, 41.279]], "species": ["Zr", "Zr", "Zr", "Ga", "Ga", "Ga", "Ga", "Ga", "Ga", "Zr", "Zr", "Zr", "N", "N", "N", "N", "N", "Al", "Al", "Al", "Al", "Al", "N", "N", "N", "N", "N", "Al", "Al", "Al", "Al", "Al", "N", "N", "N", "N", "N", "Al", "Al", "Al", "Al", "Al", "N", "N", "N", "N", "N", "Al", "Al", "Al", "Al", "Al", "N", "N", "N", "N", "N", "Al", "Al", "Al", "Al", "Al", "N", "N", "N", "N", "N", "Al", "Al", "Al", "Al", "Al", "N", "N", "N", "N", "N", "Al", "Al", "Al", "Al", "Al", "N", "N", "N", "N", "N", "Al", "Al", "Al", "Al", "Al", "N", "N", "N", "N", "N", "Al", "Al", "Al", "Al", "Al", "Ga", "Ga", "Ga", "Zr", "Zr", "Zr", "Zr", "Zr", "Zr", "Ga", "Ga", "Ga", "Ga", "Ga", "Ga", "Zr", "Zr", "Zr", "Zr", "Zr", "Zr", "Ga", "Ga", "Ga", "Ga", "Ga", "Ga", "Zr", "Zr", "Zr"], "cartesian_positions_angstrom": [[-0.773, 2.446, -15.491], [-3.356, -0.252, -15.503], [-5.946, 2.451, -15.495], [-3.351, 2.431, -14.738], [-0.764, -0.246, -14.733], [-5.946, -0.228, -14.735], [-4.671, 3.747, -13.196], [-7.258, 1.102, -13.135], [-2.063, 1.09, -13.148], [-2.122, 3.75, -12.225], [-7.2, -1.611, -12.197], [-4.648, 0.997, -12.111], [-6.194, -0.055, -10.335], [-3.128, -0.054, -10.344], [-4.662, 2.531, -10.281], [-1.546, 2.803, -10.228], [-7.764, -2.571, -10.209], [-4.659, -1.013, -9.742], [-6.258, 1.762, -9.683], [-3.058, 1.764, -9.692], [-1.536, 4.584, -9.594], [-0.014, 1.896, -9.58], [-4.659, -0.923, -7.8], [-6.227, 1.778, -7.768], [-3.09, 1.779, -7.775], [-1.554, 4.508, -7.721], [-7.766, -0.87, -7.712], [-4.658, 2.672, -7.204], [-3.125, -0.005, -7.173], [-6.192, -0.005, -7.169], [-7.756, -2.679, -7.157], [-1.564, 2.703, -7.155], [-6.203, -0.002, -5.268], [-3.114, -0.001, -5.271], [-4.659, 2.685, -5.288], [0.004, 0.002, -5.26], [-1.558, 2.693, -5.259], [0.002, 1.797, -4.682], [-4.658, -0.904, -4.682], [-6.208, 1.792, -4.683], [-1.556, 4.487, -4.682], [-3.111, 1.792, -4.682], [0.0, 1.793, -2.781], [-4.659, -0.897, -2.781], [-6.212, 1.793, -2.781], [-1.553, 4.483, -2.781], [-3.106, 1.793, -2.781], [-6.212, 0.0, -2.193], [-3.106, 0.0, -2.193], [-4.659, 2.69, -2.193], [0.0, 0.0, -2.193], [-1.553, 2.69, -2.193], [-6.212, 0.0, -0.294], [-3.106, 0.0, -0.294], [-4.659, 2.69, -0.294], [0.0, 0.0, -0.294], [-1.553, 2.69, -0.294], [0.0, 1.793, 0.294], [-4.659, -0.897, 0.294], [-6.212, 1.793, 0.294], [-1.553, 4.483, 0.294], [-3.106, 1.793, 0.294], [0.0, 1.793, 2.193], [-4.659, -0.897, 2.193], [-6.212, 1.793, 2.193], [-1.553, 4.483, 2.193], [-3.106, 1.793, 2.193], [-6.212, 0.0, 2.781], [-3.106, 0.0, 2.781], [-4.659, 2.69, 2.781], [0.0, 0.0, 2.781], [-1.553, 2.69, 2.781], [-6.214, 0.005, 4.684], [-3.104, 0.003, 4.682], [-4.66, 2.693, 4.683], [0.0, 0.009, 4.683], [-1.55, 2.695, 4.684], [0.001, 1.799, 5.281], [-4.66, -0.89, 5.265], [-6.216, 1.799, 5.271], [-1.548, 4.488, 5.27], [-3.103, 1.799, 5.266], [-4.66, -0.887, 7.163], [-3.103, 1.802, 7.164], [-1.545, 4.492, 7.172], [-6.219, 1.802, 7.174], [-7.764, -0.887, 7.195], [-4.661, 2.696, 7.742], [-3.102, 0.006, 7.743], [-1.56, 2.704, 7.77], [-6.203, 0.014, 7.77], [-0.001, 0.008, 7.779], [-4.662, 2.685, 9.632], [-3.102, -0.007, 9.634], [-1.569, 2.704, 9.68], [-6.192, 0.016, 9.683], [-0.002, 0.011, 9.707], [-3.127, 1.78, 10.264], [-4.636, -0.911, 10.265], [-7.762, -0.873, 10.284], [-6.209, 1.808, 10.314], [-1.558, 4.494, 10.323], [-5.197, 3.075, 12.543], [-2.619, 0.404, 12.548], [-0.037, 2.847, 12.659], [-0.026, 0.196, 13.14], [-5.203, 0.352, 13.303], [-2.623, 3.063, 13.323], [-5.194, 3.002, 15.342], [-2.62, 0.321, 15.35], [-0.031, 3.044, 15.377], [-2.615, 3.013, 16.137], [-0.024, 0.345, 16.094], [-5.208, 0.322, 16.127], [-1.319, 1.668, 17.73], [-6.497, 1.688, 17.721], [-3.91, -1.01, 17.737], [-1.322, 4.363, 18.488], [-6.497, -1.006, 18.491], [-3.907, 1.68, 18.496], [-3.909, -1.007, 20.572], [-1.318, 1.685, 20.573], [-6.497, 1.682, 20.572], [-3.908, 1.683, 21.334], [-1.321, 4.374, 21.332], [-6.495, -1.007, 21.332], [-2.616, 3.033, 22.942], [-0.031, 0.346, 22.939], [-5.206, 0.342, 22.938], [-5.206, 3.032, 23.698], [-2.617, 0.343, 23.702], [-0.029, 3.036, 23.699]]}}], "run_times": ["structure search with the learned potential PET-MAD, 2 runs (132 to 232 atoms): 552 to 1,151 s each on 16 vCPUs (AMD EPYC).", "r²SCAN relaxation in our DFT code, 2 runs (132 to 232 atoms): 202 to 1,395 s each on 16 vCPUs (Intel Xeon).", "r²SCAN single point in our DFT code (232 atoms): 1,481 s on 16 vCPUs (Intel Xeon).", "r²SCAN single point in our DFT code (132 atoms): 212 s on 16 vCPUs (Intel Xeon)."]}